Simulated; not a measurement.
{"formula": "HfW2O8", "space_group": "P2_13", "property": "point defect", "of": {"defect": "O vacancy", "site": ["O", "4a", 0.4834, 0.4834, 0.4834]}, "method": {"name": "r²SCAN supercell at one k-point, searched from several starting structures in PBEsol, corrected for its size, and set against HSE06's band edges", "program": "VASP 6.6.1, with our DFT code for the band edges and the permittivity, and pydefect 0.10.1 for the correction", "known_error": "Seven anion vacancies' levels were 0.6 eV from measured ones on average; formation energies were 0.5 eV off for Schottky and Frenkel pairs, nearly all in halides, and a like calculation of neutral oxygen vacancies was 0.8 eV off."}, "notes": ["In such a compound of W, HSE06's gap may be too wide as well as too narrow, and the levels' depths err with it. The edges' error also passes into the formation energies of charged states, and of those with a shallow or localised carrier.", "The remaining notes are on the crystal's structure and ground state.", "In a wide-gap oxide of Ti, V, Nb, Ta, Mo or W, the gap in r²SCAN is typically 0 to 15% below the measured edge of absorption, by our tests."], "caution": "Some of these results are doubtful; see the notes after them.", "structure": {"cell": {"a": 9.171}, "sites": [["Hf", "4a", 0.2515, 0.2515, 0.2515], ["W", "4a", 0.5913, 0.5913, 0.5913], ["W", "4a", 0.8509, 0.8509, 0.8509], ["O", "4a", 0.4834, 0.4834, 0.4834], ["O", "4a", 0.7418, 0.7418, 0.7418], ["O", "12b", 0.038, 0.8069, 0.8178], ["O", "12b", 0.0446, 0.3028, 0.188]], "relaxed_in": "r²SCAN", "starting_structure": "a calculated one from the Materials Project"}, "values": {"host_band_gap_eV": 5.44, "stable_charges": [2, 1, 0], "further_charges_may_be_stable": true, "transition_levels": [{"charges": "+2/+1", "above_valence_band_eV": 3.24, "below_conduction_band_eV": 2.2, "kind": "electron localised at the defect"}, {"charges": "+1/0", "above_valence_band_eV": null, "below_conduction_band_eV": null}], "formation_energy_with_fermi_level_at_valence_band_top_eV": {"+2": -5.2, "+1": -1.96, "0": 3.25}, "formation_energy_with_fermi_level_in_mid_gap_eV": 0.24, "growth_for_these_energies": {"favours_the_defect": "most", "chemical_potentials_from_elements_at_0_K_eV": {"O": -2.29}, "in_equilibrium_with": ["the phases into which the crystal would decompose, in its place", "solid WO₃ from the Materials Project", "solid W₉O₂₆ (structure by analogy)"]}, "opposite_growth": {"chemical_potentials_from_elements_at_0_K_eV": {"O": -1.1}, "in_equilibrium_with": ["the phases into which the crystal would decompose, in its place", "O₂ gas at 1000 K and 1 bar"], "adds_to_formation_energy_eV": 1.19}, "unpaired_electrons": {"+2": 0, "+1": 1, "0": 0}, "capture_of_a_carrier": {"charge_before": 1, "captures": "hole", "zero_phonon_line_eV": 3.24, "relaxation_energy_eV": 1.19, "mean_phonon_energy_meV": 98, "huang_rhys_factor": 12.1, "classical_barrier_to_nonradiative_capture_eV": 0.88, "emission_peak_if_radiative_eV": 2.05, "emission_width_at_300_K_eV": 0.82}}, "ground_state": {"method": "r²SCAN", "program": "our DFT code", "energy_above_hull_meV_per_atom": 40, "magnetic_order": "none"}, "notes_on_the_results": {"notes": ["Charges from +2 to −2 were calculated, in a supercell of 88 atoms whose images lie 13.0 Å apart. There, at one mean-value k-point, away from Γ, VASP relaxed eleven defect structures with PBEsol, and then, with r²SCAN, the best at each charge that the defect held. A relaxation stops, often at its first step in the second functional, once it is predicted to gain under 4 meV more in the first or 8 meV in the second, and that gain is counted. One that runs out of steps may have up to 50 meV left. The size correction (after Kumagai and Oba) uses a static permittivity of 10.3. Of three sites it is on the one that is lowest at a charge of +2, by 0.12 and 2.96 eV in PBEsol. Its other charges were started only there, and on another site its levels may differ. Of the four sites that O has, only three were calculated.", "Aligned by the mean electrostatic potential, HSE06's valence-band top lies 0.69 eV below r²SCAN's, and its conduction-band bottom 0.42 eV above r²SCAN's, whose gap is 4.33 eV with the supercell's settings. These values leave out spin–orbit coupling, which narrows the ground state's gap by 0.07 eV. Unless it is said below, a deep level stays put while those edges move, so its depth changes by that edge's shift.", "At the level (+2/+1) the electron is localised on a single W (one with 4 O neighbours). Its energy is taken from the orbital that it fills, in the distorted cell with that orbital empty, since r²SCAN would spread it out, and moves with the conduction-band bottom from r²SCAN to HSE06. The level (+1/0) isn't settled, since if the localised electron comes out too deep, it comes out too near the conduction band. The crossing (+2/0) doesn't depend on that, and lies 4.22 eV above the valence-band top.", "At a charge of +2, its nearest W (at first 1.71 Å away) moves about 0.65 Å outwards. At a charge of 0, its nearest W (at first 1.71 Å away) moves about 0.1 Å inwards. At a charge of +1 the defect has the localised electron. 59% of its orbital is on one W, with 12% on another W and 10% on one O nearby. The first W's 4 bonds to O, of 1.75 to 1.85 Å, lengthen by between 0.03 and 0.07 Å.", "These energies put the crystal 40 meV per atom above its competing phases of other formulas, so it is taken as level with them, which narrows the chemical potentials' range or fixes them.", "At a charge of +1 the defect can capture a hole from the valence-band top, which frees 3.24 eV. The atoms then move, by 2.6 amu^½ Å in mass-weighted distance, and give 1.19 eV to phonons, so the emission peaks at 2.05 eV. Of that relaxation, 0.55 eV is the correction for the cell's size, mostly for the ions' polarisation beyond it. The motion and its forces are only those within the cell. By the forces that set off that motion, the phonons' mean energy is 98 meV, and so the Huang–Rhys factor is 12. That makes the band 0.81 eV wide at half its height in the cold, and 0.82 eV at 300 K. The two states' parabolas cross 0.88 eV up, which is the classical barrier to capture without light. Any error in HSE06's gap passes into these energies. Stiff modes rule the phonons' mean energy, so the Huang–Rhys factor is a lower bound. The hole is taken from its band's edge, though by this method it first traps itself in this crystal, by 1.05 eV, which would lower the zero-phonon line by as much. In our tests in GaN, this method's emission peaks were 0.15 to 0.9 eV too low.", "These further numbers aren't settled. A state at a charge of −1 isn't counted, since some of the charge is in a band. If it is counted, then by r²SCAN's own states, at +2, +1, 0 and −1, without the trapped one, (0/−1) lies 0.34 eV below the conduction-band bottom. A carrier in a wide orbital is counted from its band edge there, and moves with it from r²SCAN to HSE06. The energy of so spread an electron depends on the cell. At its one k-point, the perfect crystal's lowest empty level lies 0.00 eV above the conduction-band bottom.", "By this method an electron also traps itself in the perfect crystal, by 0.66 eV, so no more than the rest of its depth binds it to the defect.", "These numbers aren't settled, and are only for information. Counted from the valence-band top, the runs put the level (+1/0) at 5.21 eV.", "O₂ is taken as no richer than at 1000 K and 1 bar, and all else is at 0 K. With the Fermi level less than 2.60 eV above the valence-band top its energy is below zero, so it would form until it had pushed the Fermi level back."]}, "run_times": {"this_property": ["Our DFT code, HSE06 single point with band energies (44 atoms, 2×2×2 k-mesh, bands at 1 k-point): 3.5 min on 16 vCPUs (AMD EPYC).", "Our DFT code, r²SCAN single point with band energies (44 atoms, 32 k-points, bands at 4 k-points): 16 s on 16 vCPUs (AMD EPYC).", "Our DFT code, r²SCAN DFPT Γ-point phonons, permittivity and Born charges with their ground state (44 atoms, 3×3×3 k-mesh, further k-points of its own for the field's response): 4.9 min on 16 vCPUs (AMD EPYC).", "pydefect, finite-size charge corrections, 16 runs: 2 to 3 s each on 4 vCPUs, summing to 36 s.", "Its runs, timed or not, include those on the perfect crystal, and any on an element, but not those behind its hull of competing phases."]}}